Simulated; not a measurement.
{"formula": "C12H4Cl8CrN2", "space_group": "C2/c", "property": "band gap", "method": {"name": "HSE06, without phonons or spin–orbit coupling, but for the values that name the coupling", "program": "dft", "known_error": ""}, "notes": ["Coordinates of k are in the reciprocal axes of the conventional cell."], "structure": {"cell": {"a": 14.111, "b": 8.542, "c": 14.307, "beta": 96.96}, "sites": [["Cr", "4e", 0, 0.1995, 0.25], ["C", "8f", 0.0062, 0.2679, 0.8989], ["C", "8f", 0.0314, 0.4165, 0.8724], ["C", "8f", 0.0322, 0.4555, 0.1273], ["C", "8f", 0.0837, 0.2457, 0.5724], ["C", "8f", 0.1211, 0.4839, 0.0942], ["C", "8f", 0.1475, 0.3686, 0.5677], ["N", "8f", 0.0133, 0.3128, 0.1607], ["H", "8f", 0.0551, 0.1709, 0.8959], ["H", "8f", 0.2172, 0.3505, 0.5453], ["Cl", "8f", 0.1182, 0.0608, 0.5427], ["Cl", "8f", 0.1286, 0.065, 0.2836], ["Cl", "8f", 0.1422, 0.4474, 0.8373], ["Cl", "8f", 0.199, 0.3306, 0.0918]], "relaxed_in": "r²SCAN+rVV10", "starting_structure": "a measured one from the Crystallography Open Database"}, "values": {"band_gap_eV": 2.12, "gap_type": "indirect", "valence_top_at": "zone-boundary point k = (1, 0, 0)", "conduction_bottom_at": "Γ", "least_direct_gap_eV": 2.16, "least_direct_gap_at": "Γ", "band_gap_with_spin_orbit_eV": 2.12}, "ground_state": {"method": "r²SCAN+rVV10", "program": "dft", "energy_above_hull_meV_per_atom": 308, "band_gap_eV": 1.53, "magnetic_order": "none"}, "notes_on_the_results": {"notes": ["Spin–orbit coupling doesn't change the gap in r²SCAN on this structure, and so is taken not to change HSE06's."]}, "run_times": {"this_property": ["HSE06 single point with band energies (54 atoms, 15 k-points, bands at 5 k-points): 81 s on 32 vCPUs (Intel Xeon).", "r²SCAN single point, 2 runs (54 atoms): 13 s (16 k-points) and 36 s (50 k-points) on 16 vCPUs (Intel Xeon).", "r²SCAN single point with band energies, 2 runs (54 atoms, 16 k-points): 35 s (bands at 10 k-points) and 48 s (bands at 41 k-points) on 16 vCPUs (Intel Xeon).", "r²SCAN+SOC single point with band energies (54 atoms, 16 k-points, with a search for the band edges over many further k-points): 2.0 min on 16 vCPUs (Intel Xeon).", "Together these used 1.8 vCPU-hours.", "Of these, the runs added for a study of the band edges with spin–orbit coupling (methods run: r²SCAN, r²SCAN+SOC) used 67 vCPU-minutes.", "A calculation may also rest on runs that weren't added for it."]}}